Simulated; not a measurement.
{"material": "Ca₅Sb₃ on CdSe(0001)", "family": "metallic compounds on III–V and II–VI semiconductors", "design": {"semiconductor": "CdSe", "face": "(0001)", "contact": "Ca5Sb3"}, "name": "Ca₅Sb₃ on CdSe(0001)", "semiconductor": "CdSe", "semiconductor_face": "(0001)", "contact": "Ca5Sb3", "contact_structure": "relaxed from COD 4002403", "contact_space_group": "P6_3/mcm", "spin": "none, so any magnetic order is left out", "terminating_element": null, "segregated_element": null, "method": "Periodic cells of alternating semiconductor and contact, each with two interfaces and its own orientation of the contact, which takes the strain. The learned potential PET-MAD chose each cell's endings and arrangement. Our DFT code then relaxed all but the semiconductor's middle in r²SCAN (PAW, 480 eV). A barrier joins r²SCAN's Fermi level to the bulk's HSE06 band edges through the electrostatic potential in that middle, with spin–orbit coupling in the valence edge. It is the named face's, and the interface energy is the mean of that face's and the opposite one's. The interface energy is against the bulk semiconductor and the strained contact, whose strain energy is the learned potential's, at the chemical potentials given, which are in the middle of any range that is left free, and against the pure element for any added atoms. That with no reservoir has each cell at the potentials that favour it least, of those that the two crystals allow. A relaxation has settled once its forces are under 0.12 eV/Å and the next step promises under 0.03 eV, or once they are under 0.35 eV/Å and two steps have gained under 0.03 eV.", "check_against_measurements": {"summary": "This method failed its comparison with measurements on such contacts. Against 47 published barriers of cleanly laid contacts on III–V crystals, nearly all pure metals and two on an antimony-covered face, it was 0.30 eV off (root mean square), and 0.19 eV too low on average. The difference between two contacts on one crystal was 0.22 eV off, which is worse than the 0.17 eV of predicting none, though the difference between two semiconductors under one metal did beat that. These compounds, the ordered alloys and interface energies are unchecked. So these values are this method's, and aren't known to be a real contact's.", "properties": {}}, "notes": ["on this polar face the barrier is rough, as the potential's slope in the semiconductor's middle is followed in a straight line to the face", "every interface is clean and at 0 K; the search lets the outer 3 to 4 Å of each crystal mix, which for a reactive metal can take up most or all of the contact, as that may be only 11 Å thick", "the search is short and can miss the lowest arrangement, and the barriers have no image lowering or band bending", "the k-mesh is shifted to leave out the zone's centre, so states at a band's very edge aren't sampled; a negative barrier means that the Fermi level lies in the band, and its size is rough", "VASP supplied the band edges' small steps from the k-mesh to the true extrema, and the spin–orbit shift", "the search could add or remove outer atoms, so the element that meets the contact needn't be the one that usually ends this face", "the comparison with measurements above has no II–VI crystal; in a separate one, electron barriers on ZnS, ZnTe and CdTe were nearly 0.4 eV too low"], "caution": "Some of these results are doubtful; see the notes after them.", "electron_barrier_eV": -0.33, "hole_barrier_eV": 1.74, "hse06_band_gap_eV": 1.41, "interface_energy_J_per_m2": -1.63, "interface_energy_with_no_reservoir_J_per_m2": -0.39, "values_are": "means over the cells", "cells_without_a_result": 0, "barrier_standard_error_eV": 0.14, "barrier_standard_error_is": "from the 0.14 eV by which such a contact's cells usually scatter", "chemical_potentials_against_the_elements_eV": {"Cd": -0.76, "Se": -0.76, "Ca": -0.94, "Sb": -1.56}, "cells": [{"contact_face": "(0001)", "contact_strains_percent": [-4.0, -4.0], "area_angstrom2": 65.4, "formula": "Ca26Cd28Sb12Se34", "electron_barrier_eV": -0.33, "hole_barrier_eV": 1.74, "interface_energy_J_per_m2": -1.63, "rough_electron_barrier_at_the_opposite_face_eV": 0.25, "depth_of_the_deepest_atom_whose_bonding_differs_from_the_bulks_angstrom": 4.3, "k_mesh": [4, 4, 1], "largest_force_eV_per_angstrom": 0.061, "relaxation_settled": true, "thickest_mixed_layer_angstrom": 2.7, "contact_atoms": 38, "contact_atoms_over_3.6_angstrom_from_the_semiconductors": 24, "structure_from_the_learned_potential": {"lattice_angstrom": [[8.692, 0.0, 0.0], [-4.346, 7.528, 0.0], [1.622, -0.687, 45.591]], "species": ["Sb", "Ca", "Sb", "Sb", "Se", "Ca", "Ca", "Se", "Ca", "Ca", "Se", "Se", "Se", "Cd", "Cd", "Cd", "Cd", "Se", "Se", "Se", "Se", "Cd", "Cd", "Cd", "Cd", "Se", "Se", "Se", "Se", "Cd", "Cd", "Cd", "Cd", "Se", "Se", "Se", "Se", "Cd", "Cd", "Cd", "Cd", "Se", "Se", "Se", "Se", "Cd", "Cd", "Cd", "Cd", "Se", "Se", "Se", "Se", "Cd", "Cd", "Cd", "Cd", "Se", "Se", "Se", "Se", "Cd", "Cd", "Cd", "Cd", "Ca", "Se", "Se", "Se", "Se", "Ca", "Se", "Ca", "Ca", "Ca", "Sb", "Sb", "Sb", "Ca", "Ca", "Ca", "Ca", "Ca", "Ca", "Sb", "Sb", "Sb", "Ca", "Ca", "Ca", "Ca", "Sb", "Sb", "Sb", "Ca", "Ca", "Ca", "Ca", "Ca", "Ca"], "cartesian_positions_angstrom": [[3.532, 2.349, -18.321], [5.756, 0.416, -17.298], [4.309, 6.936, -17.724], [-0.087, 5.418, -17.988], [6.568, 2.766, -15.94], [3.918, 4.02, -15.474], [2.632, -0.157, -15.796], [1.657, 2.421, -14.712], [7.89, 0.502, -14.468], [-0.549, 4.239, -14.03], [0.834, 6.847, -14.315], [-3.203, 5.863, -13.648], [-1.152, 2.038, -12.184], [5.084, 0.754, -12.02], [2.823, 2.502, -11.761], [5.317, 3.753, -11.731], [1.122, 0.393, -11.539], [4.455, 0.034, -9.465], [2.058, 3.701, -9.4], [6.382, 3.887, -9.261], [-4.344, 7.452, -9.194], [2.138, 6.177, -8.415], [4.252, 2.527, -8.381], [-2.086, 6.355, -8.385], [-0.133, 2.492, -8.455], [2.173, 6.273, -5.757], [4.346, 2.509, -5.757], [-2.173, 6.273, -5.757], [0.0, 2.509, -5.757], [0.0, 0.0, -4.877], [6.519, 3.764, -4.877], [0.0, 7.528, -4.877], [2.173, 3.764, -4.877], [0.0, 0.0, -2.212], [6.519, 3.764, -2.212], [0.0, 7.528, -2.212], [2.173, 3.764, -2.212], [2.173, 6.273, -1.332], [4.346, 2.509, -1.332], [-2.173, 6.273, -1.332], [0.0, 2.509, -1.332], [2.173, 6.273, 1.332], [4.346, 2.509, 1.332], [-2.173, 6.273, 1.332], [0.0, 2.509, 1.332], [0.0, 0.0, 2.212], [6.519, 3.764, 2.212], [0.0, 7.528, 2.212], [2.173, 3.764, 2.212], [0.0, 0.0, 4.877], [6.519, 3.764, 4.877], [0.0, 7.528, 4.877], [2.173, 3.764, 4.877], [2.173, 6.273, 5.757], [4.346, 2.509, 5.757], [-2.173, 6.273, 5.757], [0.0, 2.509, 5.757], [2.333, 6.217, 8.526], [4.336, 2.545, 8.513], [-2.114, 6.37, 8.312], [0.02, 2.413, 8.706], [4.476, -0.007, 9.099], [6.484, 3.908, 9.125], [4.517, 7.306, 9.573], [2.201, 3.775, 9.523], [-0.411, 2.402, 11.636], [-0.47, 6.704, 11.58], [-1.819, 4.726, 11.712], [2.087, 3.773, 12.381], [-4.001, 7.353, 12.298], [2.014, 6.726, 12.827], [5.623, 1.945, 12.888], [2.863, 1.118, 13.295], [4.792, 4.637, 13.728], [0.961, 3.888, 15.197], [2.57, 6.342, 15.895], [2.92, 1.819, 16.373], [-1.83, 4.629, 16.183], [0.946, -0.322, 16.839], [5.986, 1.741, 15.763], [0.092, 6.77, 17.92], [3.935, 4.251, 17.996], [2.232, 1.729, 19.986], [-1.27, 3.686, 19.118], [5.292, 1.712, 19.913], [-2.856, 6.31, 19.833], [1.465, 4.655, 20.128], [7.424, -0.252, 20.722], [-0.395, 6.718, 21.861], [4.452, 4.18, 21.885], [0.957, 3.77, 23.264], [2.626, 6.368, 23.71], [-1.863, 4.639, 24.006], [3.049, 1.681, 23.535], [1.002, -0.235, 24.76], [6.084, 1.696, 24.113], [0.0, 6.652, 25.79], [3.939, 4.159, 25.833], [2.128, 1.842, 28.258], [-1.177, 3.578, 27.149]]}, "structure_relaxed_in_r2scan": {"lattice_angstrom": [[8.692, 0.0, 0.0], [-4.346, 7.528, 0.0], [1.556, -0.696, 45.674]], "species": ["Sb", "Ca", "Sb", "Sb", "Se", "Ca", "Ca", "Se", "Ca", "Ca", "Se", "Se", "Se", "Cd", "Cd", "Cd", "Cd", "Se", "Se", "Se", "Se", "Cd", "Cd", "Cd", "Cd", "Se", "Se", "Se", "Se", "Cd", "Cd", "Cd", "Cd", "Se", "Se", "Se", "Se", "Cd", "Cd", "Cd", "Cd", "Se", "Se", "Se", "Se", "Cd", "Cd", "Cd", "Cd", "Se", "Se", "Se", "Se", "Cd", "Cd", "Cd", "Cd", "Se", "Se", "Se", "Se", "Cd", "Cd", "Cd", "Cd", "Ca", "Se", "Se", "Se", "Se", "Ca", "Se", "Ca", "Ca", "Ca", "Sb", "Sb", "Sb", "Ca", "Ca", "Ca", "Ca", "Ca", "Ca", "Sb", "Sb", "Sb", "Ca", "Ca", "Ca", "Ca", "Sb", "Sb", "Sb", "Ca", "Ca", "Ca", "Ca", "Ca", "Ca"], "cartesian_positions_angstrom": [[3.572, 2.407, -18.224], [5.761, 0.425, -17.216], [4.303, 7.103, -17.831], [-0.121, 5.496, -18.063], [6.689, 2.787, -15.942], [4.095, 3.664, -15.086], [2.583, -0.167, -15.83], [1.609, 2.398, -14.673], [7.903, 0.468, -14.434], [-0.547, 4.244, -13.922], [0.784, 6.892, -14.358], [-3.182, 5.84, -13.7], [-1.223, 2.006, -12.166], [5.037, 0.707, -12.014], [2.81, 2.481, -11.82], [5.28, 3.731, -11.718], [1.194, 0.369, -11.524], [4.48, 0.036, -9.42], [2.045, 3.7, -9.423], [6.385, 3.909, -9.241], [-4.355, 7.456, -9.168], [2.16, 6.154, -8.422], [4.241, 2.55, -8.4], [-2.08, 6.393, -8.396], [-0.147, 2.493, -8.482], [2.173, 6.273, -5.757], [4.346, 2.509, -5.757], [-2.173, 6.273, -5.757], [0.0, 2.509, -5.757], [0.0, 0.0, -4.877], [6.519, 3.764, -4.877], [0.0, 7.528, -4.877], [2.173, 3.764, -4.877], [0.0, 0.0, -2.212], [6.519, 3.764, -2.212], [0.0, 7.528, -2.212], [2.173, 3.764, -2.212], [2.173, 6.273, -1.332], [4.346, 2.509, -1.332], [-2.173, 6.273, -1.332], [0.0, 2.509, -1.332], [2.173, 6.273, 1.332], [4.346, 2.509, 1.332], [-2.173, 6.273, 1.332], [0.0, 2.509, 1.332], [0.0, 0.0, 2.212], [6.519, 3.764, 2.212], [0.0, 7.528, 2.212], [2.173, 3.764, 2.212], [0.0, 0.0, 4.877], [6.519, 3.764, 4.877], [0.0, 7.528, 4.877], [2.173, 3.764, 4.877], [2.173, 6.273, 5.757], [4.346, 2.509, 5.757], [-2.173, 6.273, 5.757], [0.0, 2.509, 5.757], [2.131, 6.23, 8.416], [4.152, 2.435, 8.402], [-1.989, 6.148, 8.341], [0.034, 2.419, 8.559], [4.382, -0.001, 9.453], [6.37, 3.662, 9.12], [4.461, 7.27, 9.075], [2.192, 3.842, 9.557], [-0.159, 2.116, 11.685], [-0.064, 7.455, 12.061], [-2.604, 3.403, 11.693], [1.886, 3.93, 12.306], [-4.045, 6.92, 11.653], [2.374, 6.665, 13.22], [7.867, 1.537, 14.414], [4.061, 2.4, 13.33], [6.72, 5.702, 13.053], [0.757, 3.703, 15.233], [2.14, 6.203, 16.334], [2.926, 1.808, 16.41], [-2.099, 4.711, 16.249], [0.63, -0.171, 16.209], [6.022, 1.702, 16.541], [-0.327, 6.73, 17.94], [3.848, 4.402, 17.983], [2.068, 1.817, 19.51], [-1.513, 3.896, 19.318], [5.127, 1.802, 19.976], [-3.055, 6.467, 19.949], [1.254, 4.623, 20.288], [7.179, -0.276, 20.622], [-0.589, 6.888, 21.923], [4.276, 4.232, 21.958], [0.887, 3.878, 23.35], [2.522, 6.489, 23.724], [-1.951, 4.678, 24.067], [2.968, 1.784, 23.795], [0.913, -0.21, 24.781], [5.982, 1.772, 24.254], [-0.114, 6.761, 25.864], [3.895, 4.247, 25.936], [2.12, 1.931, 28.352], [-1.308, 3.704, 27.346]]}}], "notes_on_the_results": {"notes": ["in cell 1 the two interfaces together are rich in the semiconductor's anions, as the search could choose among a face's endings and add atoms; a real contact with fewer to draw on could have another barrier", "at electron barriers under 0.16 eV the Fermi level is inside r²SCAN's own conduction band, whose electrons may hold the barrier up", "in its cell the two crystals have mixed, so the interface isn't abrupt: the barrier there is that of the mixed layer found, and not of the contact's own crystal and face, and the interface energy includes the heat of that reaction, as far as this thin cell and short search let it go", "the search could add or remove atoms at the chemical potentials given, as if from a reservoir, and the interface energy includes what that gained; had the two crystals been their only source, with pure elements left over, the same cells would give −0.39 J/m², or less if those elements reacted in turn", "the calculated gap is 0.2 to 0.4 eV narrower than the measured one"]}, "run_times": ["structure search with the learned potential PET-MAD (100 atoms): 523 s on 16 vCPUs (AMD EPYC).", "r²SCAN relaxation in our DFT code (100 atoms): 402 s on 16 vCPUs (AMD EPYC).", "r²SCAN single point in our DFT code (100 atoms): 570 s on 16 vCPUs (AMD EPYC)."]}